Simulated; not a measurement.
{"formula": "LaCrTeO6", "space_group": "P-31c", "property": "vacancy", "of": {"defect": "Cr vacancy", "charge": 0}, "method": {"name": "r²SCAN+U (U = 1 eV on Cr) supercell, relaxed in a fixed cell", "program": "dft", "known_error": ""}, "notes": ["It is in an antiferromagnetic supercell of 72 atoms that repeats every 10.3 Å.", "With a U, the energy of elemental Cr has a shift that is fitted to measured formation enthalpies.", "In the compound the chemical potential of Cr is at most its element's, and wherever it is lower, the vacancy costs less by as much.", "Only the neutral defect was calculated, though in a crystal with a gap a charged one may cost less.", "The values leave out spin–orbit coupling.", "The remaining notes are on the crystal's structure and ground state.", "In our tests on oxides, the gap in r²SCAN with a U missed measured ones by 0.5 eV on average, and was about as often too wide as too narrow.", "r²SCAN+U can choose the wrong magnetic order, or give one to a crystal that really has none."], "structure": {"cell": {"a": 5.173, "c": 10.422}, "sites": [["La", "2b", 0, 0, 0], ["Cr", "2c", "1/3", "2/3", 0.25], ["Te", "2d", "2/3", "1/3", 0.25], ["O", "12i", 0.0089, 0.3757, 0.6462]], "relaxed_in": "r²SCAN+U (U = 1 eV on Cr)", "starting_structure": "a calculated one from the Materials Project"}, "values": {"formation_energy_with_its_atom_put_in_its_element_eV": 8.67, "element_as": "Cr's fitted energy", "change_of_net_moment_muB": 2.0}, "ground_state": {"method": "r²SCAN+U", "program": "dft", "energy_above_hull_meV_per_atom": 0, "magnetic_order": "antiferromagnetic"}, "notes_on_the_results": {"notes": ["Relaxing moves the nearest atoms: 6 O by 0.20 Å outwards.", "The crystal's gap in r²SCAN+U is 3.22 eV, and the vacancy leaves 3.0 empty states in it, about 0.6 eV above the valence band, and 3.0 empty states in it, about 2.1 eV above the valence band, and 8.0 empty states in it, about 2.8 eV above the valence band (from 2.5 to 3.0 eV in this cell).", "If Cr's charge in the crystal is +3, as was assumed, its vacancy leaves three holes. A U can hold them on single atoms, so relaxations were started with them on chosen atoms, and with none chosen. In the lowest, they go mainly to 3 Cr at 5.2 Å from the empty site. The moment within those atoms' spheres is 1.7 μB, against 2.4 in the crystal. Every start ended in that state. No start put a lone hole on a single anion. Other placements may be lower.", "A learned potential (PET-OMat) gave DFT its first guess. It also pushed the atoms around this vacancy to look for other minima, and the lowest that it reached in that way led DFT to the same energy as another starting structure. Three further starting structures for DFT had a new bond between two of the vacancy's anions, or one anion moved into the empty site. Those gave no clearly lower form. Also relaxed: the same site from a starting structure with an anion in the empty site, 1.64 eV higher (its largest move is O's 1.52 Å and its shortest new contact is O–O at 1.30 Å); the same site from a starting structure with bonded anions, 2.01 eV higher (its largest move is O's 0.81 Å and its shortest new contact is O–O at 1.56 Å)."]}, "run_times": {"this_property": ["The learned potential PET-OMat, relaxations of a supercell with a vacancy (71 atoms, 1 defect position): 58 s on 16 vCPUs (AMD EPYC).", "r²SCAN+U relaxation in a fixed cell, 16 runs (2×2×2 k-mesh, spin-polarised): from 51 s (72 atoms, 6 steps) to 8.2 min (71 atoms, 17 steps) on 16 vCPUs, summing to 61 min.", "r²SCAN+U single point, 3 runs (spin-polarised): from 14 s (36 atoms, 16 k-points) to 84 s (71 atoms, 3×3×3 k-mesh) on 16 vCPUs (AMD EPYC), summing to 1.9 min.", "Together these used 17 vCPU-hours.", "Its runs, timed or not, include those on the perfect crystal, but not any shared ones behind its element's energy."]}}